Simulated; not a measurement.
{"series": "Core levels after a step on several surfaces: first Ta(NMe₂)₅ binds at X–H and loses NMe₂ as HNMe₂; and in this step NH₃ replaces the grafted group's NMe₂ with NH₂, releasing HNMe₂", "what_changes": "the surface", "about": "These values are gathered from the members' own records, and the series may have further members that aren't given here. A pair of members is compared in the methods that have both. The methods disagree on it if two put it in opposite orders, each by more than any stated margin, and it's otherwise too close to tell if one is within that margin. Signs are counted likewise. A percentage is null where the mean size is within the margin. Agreement between methods doesn't show that they're right.", "quantities": [{"quantity": "Ta 4f7/2 binding energy from the clean face's vacuum level, in eV", "methods_and_checks": ["Plane-wave PAW DFT in VASP 6.6.1, as the difference of total energies with and without a core hole, corrected on a surface for the hole's periodic images. Each functional takes the same structure, which r²SCAN+rVV10 in our DFT code relaxed, mostly from a learned potential's proposal. Each element's binding energies are tied to one measured line, so the functionals' agreement on their size shows little, and it's their changes between members that test them. The runs have a frozen core, and on our test molecules r²SCAN's 2p shifts of Al, Si, P and S were on average 6 to 7% larger than all-electron PySCF's, by up to 0.6 eV, and some metals' were off by as large a share or more. A small shift whose initial- and final-state parts nearly cancel can be off by a larger one. A member with unlike atoms of an element gives the sort that its note names. Unless the quantity names an element, that atom can be of another element from one member to the next, as the one that binds comes first. Outside metals each face has its own zero, its vacuum level, so a change of binding energy between faces includes that of their potentials, and spectra wouldn't show it as it stands. Members can differ in their site and coverage, and their own records have the known errors."], "members": [{"member": "α-cristobalite SiO₂(101) with 4.9 single silanols per nm²", "note": "4f7/2 of Ta in C6H20N4Ta, bonded to 4 N, and to O of the surface; its sort is unchecked against measurements", "r²SCAN": 30.68, "HSE06": 30.65, "PBEsol": 30.16}, {"member": "β-Si₃N₄(0001) with 6.0 NH₂ and 6.0 NH per nm²", "note": "4f7/2 of Ta in C6H20N4Ta, bonded to 4 N, and to N of the surface; its sort is unchecked against measurements", "r²SCAN": 28.71, "HSE06": 28.65, "PBEsol": 28.21}], "agreement": {"margin": 0.1, "all methods": {"on_each_member's_sign": {"agree": 2, "disagree": 0}, "on_each_pair's_order": {"agree": 1, "disagree": 0}}, "HSE06 against r²SCAN": {"on_each_member's_sign": {"agree": 2, "disagree": 0}, "on_each_pair's_order": {"agree": 1, "disagree": 0}, "mean_difference": -0.045, "mean_absolute_difference_as_percent_of_the_mean_size": 0.2, "mean_absolute_difference_in_changes_between_members_as_percent_of_their_mean_size": 1.5}, "PBEsol against r²SCAN": {"on_each_member's_sign": {"agree": 2, "disagree": 0}, "on_each_pair's_order": {"agree": 1, "disagree": 0}, "mean_difference": -0.51, "mean_absolute_difference_as_percent_of_the_mean_size": 1.7, "mean_absolute_difference_in_changes_between_members_as_percent_of_their_mean_size": 1.0}}}, {"quantity": "N 1s binding energy from the clean face's vacuum level, in eV", "methods_and_checks": ["Plane-wave PAW DFT in VASP 6.6.1, as the difference of total energies with and without a core hole, corrected on a surface for the hole's periodic images. Each functional takes the same structure, which r²SCAN+rVV10 in our DFT code relaxed, mostly from a learned potential's proposal. Each element's binding energies are tied to one measured line, so the functionals' agreement on their size shows little, and it's their changes between members that test them. The runs have a frozen core, and on our test molecules r²SCAN's 2p shifts of Al, Si, P and S were on average 6 to 7% larger than all-electron PySCF's, by up to 0.6 eV, and some metals' were off by as large a share or more. A small shift whose initial- and final-state parts nearly cancel can be off by a larger one. A member with unlike atoms of an element gives the sort that its note names. Unless the quantity names an element, that atom can be of another element from one member to the next, as the one that binds comes first. Outside metals each face has its own zero, its vacuum level, so a change of binding energy between faces includes that of their potentials, and spectra wouldn't show it as it stands. Members can differ in their site and coverage, and their own records have the known errors."], "members": [{"member": "α-cristobalite SiO₂(101) with 4.9 single silanols per nm²", "note": "1s of N in C6H20N4Ta, bonded to 2 H and Ta; its sort is unchecked against measurements", "r²SCAN": 403.49, "HSE06": 403.53, "PBEsol": 403.52}, {"member": "β-Si₃N₄(0001) with 6.0 NH₂ and 6.0 NH per nm²", "note": "1s of N in C6H20N4Ta, bonded to 2 H and Ta; its sort is unchecked against measurements", "r²SCAN": 401.89, "HSE06": 401.91, "PBEsol": 401.93}], "agreement": {"margin": 0.1, "all methods": {"on_each_member's_sign": {"agree": 2, "disagree": 0}, "on_each_pair's_order": {"agree": 1, "disagree": 0}}, "HSE06 against r²SCAN": {"on_each_member's_sign": {"agree": 2, "disagree": 0}, "on_each_pair's_order": {"agree": 1, "disagree": 0}, "mean_difference": 0.03, "mean_absolute_difference_as_percent_of_the_mean_size": 0.0, "mean_absolute_difference_in_changes_between_members_as_percent_of_their_mean_size": 1.2}, "PBEsol against r²SCAN": {"on_each_member's_sign": {"agree": 2, "disagree": 0}, "on_each_pair's_order": {"agree": 1, "disagree": 0}, "mean_difference": 0.035, "mean_absolute_difference_as_percent_of_the_mean_size": 0.0, "mean_absolute_difference_in_changes_between_members_as_percent_of_their_mean_size": 0.6}}}, {"quantity": "C 1s binding energy from the clean face's vacuum level, in eV", "methods_and_checks": ["Plane-wave PAW DFT in VASP 6.6.1, as the difference of total energies with and without a core hole, corrected on a surface for the hole's periodic images. Each functional takes the same structure, which r²SCAN+rVV10 in our DFT code relaxed, mostly from a learned potential's proposal. Each element's binding energies are tied to one measured line, so the functionals' agreement on their size shows little, and it's their changes between members that test them. The runs have a frozen core, and on our test molecules r²SCAN's 2p shifts of Al, Si, P and S were on average 6 to 7% larger than all-electron PySCF's, by up to 0.6 eV, and some metals' were off by as large a share or more. A small shift whose initial- and final-state parts nearly cancel can be off by a larger one. A member with unlike atoms of an element gives the sort that its note names. Unless the quantity names an element, that atom can be of another element from one member to the next, as the one that binds comes first. Outside metals each face has its own zero, its vacuum level, so a change of binding energy between faces includes that of their potentials, and spectra wouldn't show it as it stands. Members can differ in their site and coverage, and their own records have the known errors."], "members": [{"member": "α-cristobalite SiO₂(101) with 4.9 single silanols per nm²", "note": "1s of C in C6H20N4Ta, bonded to 3 H and N; its sort is unchecked against measurements", "r²SCAN": 291.4, "HSE06": 291.43, "PBEsol": 291.37}, {"member": "β-Si₃N₄(0001) with 6.0 NH₂ and 6.0 NH per nm²", "note": "1s of C in C6H20N4Ta, bonded to 3 H and N; its sort is unchecked against measurements", "r²SCAN": 289.79, "HSE06": 289.81, "PBEsol": 289.76}], "agreement": {"margin": 0.1, "all methods": {"on_each_member's_sign": {"agree": 2, "disagree": 0}, "on_each_pair's_order": {"agree": 1, "disagree": 0}}, "HSE06 against r²SCAN": {"on_each_member's_sign": {"agree": 2, "disagree": 0}, "on_each_pair's_order": {"agree": 1, "disagree": 0}, "mean_difference": 0.025, "mean_absolute_difference_as_percent_of_the_mean_size": 0.0, "mean_absolute_difference_in_changes_between_members_as_percent_of_their_mean_size": 0.6}, "PBEsol against r²SCAN": {"on_each_member's_sign": {"agree": 2, "disagree": 0}, "on_each_pair's_order": {"agree": 1, "disagree": 0}, "mean_difference": -0.03, "mean_absolute_difference_as_percent_of_the_mean_size": 0.0, "mean_absolute_difference_in_changes_between_members_as_percent_of_their_mean_size": 0.0}}}, {"quantity": "shift from the substrate's own line, of a surface atom that the species has changed, in eV", "methods_and_checks": ["Plane-wave PAW DFT in VASP 6.6.1, as the difference of total energies with and without a core hole, corrected on a surface for the hole's periodic images. Each functional takes the same structure, which r²SCAN+rVV10 in our DFT code relaxed, mostly from a learned potential's proposal. Each element's binding energies are tied to one measured line, so the functionals' agreement on their size shows little, and it's their changes between members that test them. The runs have a frozen core, and on our test molecules r²SCAN's 2p shifts of Al, Si, P and S were on average 6 to 7% larger than all-electron PySCF's, by up to 0.6 eV, and some metals' were off by as large a share or more. A small shift whose initial- and final-state parts nearly cancel can be off by a larger one. A member with unlike atoms of an element gives the sort that its note names. Unless the quantity names an element, that atom can be of another element from one member to the next, as the one that binds comes first. Outside metals each face has its own zero, its vacuum level, so a change of binding energy between faces includes that of their potentials, and spectra wouldn't show it as it stands. Members can differ in their site and coverage, and their own records have the known errors."], "members": [{"member": "α-cristobalite SiO₂(101) with 4.9 single silanols per nm²", "note": "1s of surface O bonded to Si, and to Ta of the species; its sort is unchecked against measurements", "r²SCAN": -1.56, "HSE06": -1.55, "PBEsol": -1.48}, {"member": "β-Si₃N₄(0001) with 6.0 NH₂ and 6.0 NH per nm²", "note": "1s of surface N bonded to H and Si, and to Ta of the species; its sort is unchecked against measurements", "r²SCAN": 0.56, "HSE06": 0.58, "PBEsol": 0.5}], "agreement": {"margin": 0.1, "all methods": {"on_each_member's_sign": {"agree": 2, "disagree": 0}, "on_each_pair's_order": {"agree": 1, "disagree": 0}}, "HSE06 against r²SCAN": {"on_each_member's_sign": {"agree": 2, "disagree": 0}, "on_each_pair's_order": {"agree": 1, "disagree": 0}, "mean_difference": 0.015, "mean_absolute_difference_as_percent_of_the_mean_size": 1.4, "mean_absolute_difference_in_changes_between_members_as_percent_of_their_mean_size": 0.5}, "PBEsol against r²SCAN": {"on_each_member's_sign": {"agree": 2, "disagree": 0}, "on_each_pair's_order": {"agree": 1, "disagree": 0}, "mean_difference": 0.01, "mean_absolute_difference_as_percent_of_the_mean_size": 6.6, "mean_absolute_difference_in_changes_between_members_as_percent_of_their_mean_size": 6.6}}}]}